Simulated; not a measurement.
{"formula": "Nb3Al", "space_group": "Pm-3n", "property": "sound speeds, the Debye temperature, and rough estimates of the thermal conductivity", "method": {"name": "Christoffel's equation for sound, starting from the crystal as relaxed in revPBE", "program": "dft", "in_general": "The elastic constants, from strained cells in the ground state's own method, give the speeds and the Debye temperature. Cahill's model gives the conductivity of a glass, and Slack's formula a rough one for the crystal, with no scattering calculated and the anharmonicity guessed from Poisson's ratio. In our test on 51 measured crystals, with r²SCAN's elastic constants, Slack's was typically off by a factor of 2.6, either way. The ground state's own program gives the stresses. Our own scripts fit the elastic constants to them, and apply the published formulas."}, "values": {"longitudinal_sound_speed_of_a_polycrystal_in_km/s": null, "shear_sound_speed_of_a_polycrystal_in_km/s": null, "Debye_mean_of_the_sound_speeds_in_km/s": null, "highest_sound_speed_in_any_direction_in_km/s": null, "lowest_sound_speed_in_any_direction_in_km/s": null, "acoustic_impedance_of_a_polycrystal_in_MRayl": null, "Debye_temperature_from_the_elastic_constants_in_K": null, "least_lattice_thermal_conductivity_at_300_K_by_Cahill's_model_in_W/(m_K)": null, "lattice_thermal_conductivity_at_300_K_by_Slack's_formula_in_W/(m_K)": null}, "structure": {"cell": {"a": 5.219}, "sites": [["Nb", "6c", 0.25, 0, 0.5], ["Al", "2a", 0, 0, 0]], "relaxed_in": "revPBE", "starting_structure": "a calculated one from the Materials Project"}, "notes_on_the_results": {"notes": ["Sound, from the elastic constants by the DFT code's revPBE: not settled. Two cells with opposite strains lie on average 2.50 meV per atom lower than they would if their stress were linear in the strain, so the stresses give no reliable elastic constants. That happens where a strain of that size tips the atoms towards another arrangement."]}, "run_times": {"this_calculation": ["revPBE relaxation in a fixed cell for the elastic constants, 3 runs (8 atoms, 13×13×13 k-mesh): from 2 s (1 step) to 64 s (6 steps) on 16 vCPUs, summing to 1.8 min.", "revPBE single point for the elastic constants (8 atoms, 13×13×13 k-mesh): 11 s on 4 vCPUs (AMD EPYC).", "Together these used 29 vCPU-minutes."]}}